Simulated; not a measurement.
{"formula": "HfZrO4", "space_group": "P-4m2", "property": "large polarons", "method": {"name": "r²SCAN, by Fröhlich's model and Feynman's solution of it, from the band masses, the Born charges and the vibrations at Γ", "program": "dft", "known_error": "In our tests on six simple semiconductors and halides, the electrons' coupling lay within 20% of the value that follows from measurements in five (listed by Devreese, arXiv:cond-mat/0004497) and was half of it in CuCl (whose measured phonon we took from memory), and holes, edges of d or f bands and compounds of Pb, Bi or Po weren't tested."}, "notes": ["Spin–orbit coupling is left out. Where the edge is made of the p, d or f levels of Hf, it can change a mass severalfold, and the other values change with the mass.", "Masses are in electron masses, at the polar phonons' energy from each band edge, and α is the Fröhlich coupling. The model leaves out short-range forces, which can trap a carrier whatever its α.", "Here k is in the reciprocal vectors of the cell that is given.", "The remaining notes are on the crystal's structure and ground state.", "The gap in r²SCAN is typically 20 to 30% too narrow, by our tests."], "structure": {"cell": {"a": 3.589, "c": 5.215}, "sites": [["Hf", "1a", 0, 0, 0], ["Zr", "1c", 0.5, 0.5, 0.5], ["O", "2g", 0, 0.5, 0.1951], ["O", "2g", 0, 0.5, 0.6979]], "relaxed_in": "r²SCAN", "starting_structure": "an ordered model of a disordered alloy, made by putting other elements into a structure from the Materials Project or the Crystallography Open Database and relaxing it with the learned potential PET-OMat"}, "values": {"electron_frohlich_coupling": 2.9, "electron_polaron_binding_meV": 190, "electron_polaron_mass_m_e": 1.9, "hole_frohlich_coupling": null, "hole_polaron_binding_meV": null, "hole_polaron_mass_m_e": null, "mean_longitudinal_polar_phonon_meV": 63}, "ground_state": {"method": "r²SCAN", "program": "dft", "energy_above_hull_meV_per_atom": 38, "magnetic_order": "none"}, "notes_on_the_results": {"notes": ["ε∞ is 4.90 and ε₀ is 74.9, and 1/ε∞ − 1/ε₀, as a mean over directions, is 0.188. The longitudinal polar modes that screen most lie between 24 and 91 meV. One mean stands for them only roughly.", "Electrons, at Γ: the conductivity mass is 0.94, and α uses ⟨√m⟩² = 1.0. Summed over the polar modes, α is 2.90, and with a mean phonon of 63 meV the length √(ħ/2mω) is 7.7 Å. The polaron is bound by 190 meV, and its mass is 1.9. With the band's anisotropy, the coupling is taken to add to the polaron's mass as α = 3.23 would in a round band. By direction and band, the masses run from about 0.70 to 2.5 or more, so one mass stands for them only roughly.", "Holes, at Z: the conductivity mass is 1.5, and α uses ⟨√m⟩² = 1.7, over 2 bands. Summed over the polar modes, α is 3.74, and with a mean phonon of 63 meV the length √(ħ/2mω) is 6.0 Å. The polaron is bound by 248 meV, and its mass is 5.0. With the band's anisotropy, the coupling is taken to add to the polaron's mass as α = 4.66 would in a round band. The bands' mixing, which is left out, would make the polaron heavier. By direction and band, the masses run from about 0.74 to 9.0 or more, so one mass stands for them only roughly. So heavy a carrier, with so short a length, may really be a small polaron, which this model doesn't describe. None of these numbers for the holes counts as a value, since in r²SCAN another valley at a point near k = (0.22, 0.22, 0), or a flat stretch of the band, lies within 0.05 eV of their edge, and the model leaves that out."]}, "run_times": {"this_property": ["r²SCAN DFPT Γ-point phonons, permittivity and Born charges with their ground state (6 atoms, 150 k-points, further k-points of its own for the field's response): 18 s on 4 vCPUs (AMD EPYC).", "r²SCAN single point with band energies, 5 runs (6 atoms, 150 k-points): from 4 s (bands at 16 k-points) to 7 s (bands at 49 k-points) on 4 vCPUs (AMD EPYC), summing to 29 s.", "Together these used 3.1 vCPU-minutes."]}}